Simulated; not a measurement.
{"material": "ZrSi on Cd₂SeTe(001)", "family": "semiconductors under one contact", "design": {"semiconductor": "Cd2SeTe", "face": "(001)", "contact": "ZrSi"}, "name": "ZrSi on Cd₂SeTe(001)", "semiconductor": "Cd2SeTe", "semiconductor_face": "(001)", "contact": "ZrSi", "contact_structure": "FeB type", "contact_space_group": "Pnma", "spin": "none, so any magnetic order is left out", "terminating_element": null, "segregated_element": null, "method": "Periodic cells of alternating semiconductor and contact, each with two interfaces and its own orientation of the contact, which takes the strain. The learned potential PET-MAD chose each cell's endings and arrangement. Our DFT code then relaxed all but the semiconductor's middle in r²SCAN (PAW, 480 eV). A barrier joins r²SCAN's Fermi level to the bulk's HSE06 band edges through the electrostatic potential in that middle, with spin–orbit coupling in the valence edge. It and the interface energy are means of the cell's two interfaces. The interface energy is against the bulk semiconductor and the strained contact, whose strain energy is the learned potential's, at the chemical potentials given, which are in the middle of any range that is left free, and against the pure element for any added atoms. That with no reservoir has each cell at the potentials that favour it least, of those that the two crystals allow with the difference between the two mixed elements held as given. A relaxation has settled once its forces are under 0.12 eV/Å and the next step promises under 0.03 eV, or once they are under 0.35 eV/Å and two steps have gained under 0.03 eV.", "check_against_measurements": {"summary": "The calculated electron barriers were compared with 84 published values, for cleanly laid metals and a few silicides on 16 semiconductors, and their difference between two semiconductors under one contact was 0.42 eV off (root mean square), or 0.38 eV without two partly finished cases. Diamond, SiC, GaN and ZnO were then set aside, as their barriers had been 0.6 to 1.2 eV off in separate checks of changing the contact, and on the other eleven it was 0.30 eV off, against 0.58 eV for predicting none, with barriers that were 0.16 eV too low on average, and nearly 0.4 eV on ZnS, ZnTe and CdTe. The difference between two contacts on one III–V crystal was worse than predicting none, and so was that between two nitrides or other such compounds on Si or Ge. On Ge, counting a later comparison, six of the seven contacts that were calculated under 0.35 eV measure 0.49 to 0.60. The ordered alloys, InAs, GaSb, AlSb, AlP, BP, BAs, BeTe, CdSe, the polar faces of CdS, compound contacts on any of these but Si and Ge, hole barriers, interface energies and the effect of changing the face are unchecked.", "properties": {"electron barrier": {"bar": "missed, with an error in a change of 0.42 eV, against a bar of 0.40 and 1.50 for predicting no change, once two partly finished cases are counted", "least_change_taken_as_resolved": "0.45 eV"}}, "failed": {"a barrier's change between two contacts on one III–V crystal": "an error in a change of 0.22 eV, against a bar of 0.40 and 0.17 for predicting no change", "a barrier's change between two nitrides or other such compounds on Si or Ge": "an error in a change of 0.36 eV, against a bar of 0.40 and 0.26 for predicting no change"}}, "notes": ["with one cell, the barrier is that of the arrangement found, and another search could give a different one", "every interface is clean and at 0 K; the search lets the outer 3 to 4 Å of each crystal mix, which for a reactive metal can take up most or all of the contact, as that may be only 11 Å thick", "the search is short and can miss the lowest arrangement, and the barriers have no image lowering or band bending", "the k-mesh is shifted to leave out the zone's centre, so states at a band's very edge aren't sampled; a negative barrier means that the Fermi level lies in the band, and its size is rough", "VASP supplied the band edges' small steps from the k-mesh to the true extrema, and the spin–orbit shift", "the two mixed elements' chemical potentials differ as the energies of formation of CdSe and CdTe do, or as nearly as the contact allows", "Cd₂SeTe is an ordered crystal, which stands for the alloy with equal parts", "a parent compound's calculated gap is 0.2 to 0.4 eV too narrow, so this crystal's is probably narrower than the real alloy's"], "caution": "Some of these results are doubtful; see the notes after them.", "electron_barrier_eV": 0.2, "hole_barrier_eV": 0.9, "hse06_band_gap_eV": 1.1, "interface_energy_J_per_m2": 0.16, "interface_energy_with_no_reservoir_J_per_m2": 1.34, "values_are": "means over the cells", "cells_without_a_result": 0, "barrier_standard_error_eV": 0.14, "barrier_standard_error_is": "from the 0.14 eV by which such a contact's cells usually scatter", "chemical_potentials_against_the_elements_eV": {"Cd": -0.55, "Se": -0.95, "Te": -0.55, "Zr": -0.99, "Si": -0.99}, "cells": [{"contact_face": "(100)", "contact_strains_percent": [5.1, -4.4], "area_angstrom2": 101.3, "formula": "Cd39Se27Si30Te21Zr40", "electron_barrier_eV": 0.2, "hole_barrier_eV": 0.9, "interface_energy_J_per_m2": 0.16, "depth_of_the_deepest_atom_whose_bonding_differs_from_the_bulks_angstrom": 4.7, "k_mesh": [4, 2, 1], "largest_force_eV_per_angstrom": 0.11, "relaxation_settled": true, "thickest_mixed_layer_angstrom": 0.0, "contact_atoms": 70, "contact_atoms_over_3.6_angstrom_from_the_semiconductors": 50, "structure_from_the_learned_potential": {"lattice_angstrom": [[4.5, 4.501, 0.0], [-13.501, 9.002, 0.0], [-1.305, 2.523, 39.802]], "species": ["Si", "Si", "Si", "Si", "Si", "Si", "Si", "Si", "Si", "Si", "Zr", "Zr", "Zr", "Zr", "Zr", "Zr", "Zr", "Zr", "Zr", "Zr", "Se", "Se", "Se", "Se", "Se", "Cd", "Se", "Cd", "Cd", "Cd", "Te", "Te", "Te", "Te", "Te", "Cd", "Cd", "Cd", "Cd", "Cd", "Se", "Se", "Se", "Se", "Se", "Cd", "Cd", "Cd", "Cd", "Cd", "Te", "Te", "Te", "Te", "Te", "Cd", "Cd", "Cd", "Cd", "Cd", "Se", "Se", "Se", "Se", "Se", "Cd", "Cd", "Cd", "Cd", "Cd", "Te", "Te", "Te", "Te", "Te", "Cd", "Cd", "Cd", "Cd", "Cd", "Se", "Se", "Se", "Se", "Se", "Cd", "Cd", "Cd", "Cd", "Cd", "Te", "Te", "Te", "Te", "Te", "Cd", "Cd", "Cd", "Cd", "Cd", "Se", "Se", "Te", "Se", "Se", "Se", "Se", "Zr", "Zr", "Zr", "Zr", "Zr", "Zr", "Zr", "Zr", "Zr", "Zr", "Si", "Si", "Si", "Si", "Si", "Si", "Si", "Si", "Si", "Si", "Zr", "Zr", "Zr", "Zr", "Zr", "Zr", "Zr", "Zr", "Zr", "Zr", "Si", "Si", "Si", "Si", "Si", "Si", "Si", "Si", "Si", "Si", "Zr", "Zr", "Zr", "Zr", "Zr", "Zr", "Zr", "Zr", "Zr", "Zr"], "cartesian_positions_angstrom": [[-7.739, 9.246, -17.676], [-8.551, 12.875, -17.668], [-6.878, 5.606, -17.616], [-0.425, 3.016, -17.599], [-1.367, 6.516, -17.539], [-2.469, 4.456, -17.102], [3.084, 5.426, -17.062], [-3.432, 8.058, -17.057], [-8.777, 7.201, -17.043], [-9.58, 10.813, -17.035], [-6.048, 7.674, -16.192], [-6.832, 11.296, -16.18], [1.369, 1.43, -16.182], [0.532, 4.978, -15.997], [-5.224, 4.109, -15.976], [-9.082, 9.031, -15.145], [-3.894, 9.876, -15.135], [-2.884, 6.196, -15.123], [3.699, 3.7, -15.096], [-1.765, 2.804, -15.054], [-11.642, 8.627, -14.173], [-6.5, 9.459, -14.166], [-0.846, 5.044, -13.782], [-3.786, 3.99, -13.783], [-2.498, 8.327, -13.561], [-5.661, 6.404, -13.501], [2.372, 5.232, -13.484], [1.127, 2.674, -13.392], [-6.822, 11.284, -11.769], [-2.196, 6.676, -11.271], [-8.696, 6.811, -11.206], [-9.441, 11.215, -11.226], [-0.162, 2.294, -10.966], [-4.866, 6.678, -10.786], [0.396, 6.729, -10.698], [-8.974, 13.463, -9.447], [-9.047, 9.037, -9.39], [-4.584, 9.18, -9.356], [0.142, 4.394, -9.178], [-4.532, 4.384, -9.036], [-11.262, 8.966, -7.869], [-6.882, 4.502, -7.784], [-6.808, 9.035, -7.86], [2.391, 4.481, -7.757], [-2.192, 4.521, -7.75], [-6.75, 11.252, -6.324], [-2.25, 6.751, -6.324], [-6.75, 6.751, -6.324], [-11.251, 11.252, -6.324], [-2.25, 2.25, -6.324], [-9.0, 6.751, -4.631], [0.0, 6.751, -4.631], [-4.5, 6.751, -4.631], [-9.0, 11.252, -4.631], [0.0, 2.25, -4.631], [-9.0, 9.002, -2.94], [-4.5, 4.501, -2.94], [-4.5, 9.002, -2.94], [0.0, 0.0, -2.94], [0.0, 4.501, -2.94], [-11.251, 9.002, -1.47], [-6.75, 4.501, -1.47], [-6.75, 9.002, -1.47], [2.25, 4.501, -1.47], [-2.25, 4.501, -1.47], [-6.75, 11.252, 0.0], [-2.25, 6.751, 0.0], [-6.75, 6.751, 0.0], [-11.251, 11.252, 0.0], [-2.25, 2.25, 0.0], [-9.0, 6.751, 1.693], [0.0, 6.751, 1.693], [-4.5, 6.751, 1.693], [-9.0, 11.252, 1.693], [0.0, 2.25, 1.693], [-9.0, 9.002, 3.384], [-4.5, 4.501, 3.384], [-4.5, 9.002, 3.384], [0.0, 0.0, 3.384], [0.0, 4.501, 3.384], [-11.251, 9.002, 4.854], [-6.75, 4.501, 4.854], [-6.75, 9.002, 4.854], [2.25, 4.501, 4.854], [-2.25, 4.501, 4.854], [-6.75, 11.252, 6.324], [-2.25, 6.751, 6.324], [-6.75, 6.751, 6.324], [-11.251, 11.252, 6.324], [-2.25, 2.25, 6.324], [-9.026, 6.874, 8.035], [0.033, 6.822, 8.015], [-4.529, 6.528, 7.916], [-8.974, 10.869, 8.017], [0.012, 1.934, 8.098], [-4.483, 8.919, 9.193], [-0.054, 4.357, 9.314], [-4.472, 4.465, 9.849], [4.407, 2.875, 10.586], [-8.662, 8.511, 10.38], [-2.0, 5.262, 10.941], [-2.599, 9.04, 10.967], [-5.098, 6.86, 12.039], [-6.039, 10.375, 12.162], [-11.43, 9.476, 12.177], [1.278, 4.095, 12.148], [0.371, 7.616, 12.299], [-2.31, 7.209, 12.979], [-8.708, 9.938, 13.034], [3.96, 4.477, 13.096], [-7.854, 6.309, 12.981], [-1.463, 3.718, 13.071], [-10.919, 7.665, 14.152], [1.685, 2.267, 14.144], [0.836, 5.835, 14.212], [-5.552, 8.611, 14.206], [-4.587, 4.958, 14.224], [-8.995, 11.754, 15.017], [-0.893, 1.866, 14.976], [-8.128, 8.171, 14.978], [-2.71, 9.085, 14.966], [-1.792, 5.484, 15.025], [-10.015, 9.709, 15.646], [-3.707, 7.037, 15.633], [2.618, 4.306, 15.663], [-4.611, 10.628, 15.656], [-2.784, 3.423, 15.67], [-12.66, 9.299, 16.595], [-0.047, 3.897, 16.6], [-0.95, 7.514, 16.6], [-6.364, 6.603, 16.598], [-7.266, 10.192, 16.6], [-9.51, 7.948, 17.652], [-10.4, 11.548, 17.649], [2.213, 6.164, 17.648], [-3.199, 5.277, 17.654], [-4.103, 8.855, 17.654], [-7.784, 11.953, 18.606], [0.33, 2.071, 18.6], [-0.564, 5.68, 18.603], [-5.984, 4.766, 18.612], [-6.894, 8.342, 18.619], [-11.259, 9.517, 19.187], [1.357, 4.134, 19.183], [-4.039, 3.235, 19.195], [-4.96, 6.816, 19.21], [-5.862, 10.404, 19.204], [3.978, 4.537, 20.141], [-1.404, 3.663, 20.164], [-2.321, 7.238, 20.174], [-7.741, 6.296, 20.195], [-8.641, 9.908, 20.161], [-10.914, 7.678, 21.192], [1.741, 2.304, 21.179], [0.879, 5.904, 21.199], [-4.577, 4.958, 21.226], [-5.532, 8.546, 21.227]]}, "structure_relaxed_in_r2scan": {"lattice_angstrom": [[4.5, 4.501, 0.0], [-13.501, 9.002, 0.0], [-1.305, 2.516, 39.746]], "species": ["Si", "Si", "Si", "Si", "Si", "Si", "Si", "Si", "Si", "Si", "Zr", "Zr", "Zr", "Zr", "Zr", "Zr", "Zr", "Zr", "Zr", "Zr", "Se", "Se", "Se", "Se", "Se", "Cd", "Se", "Cd", "Cd", "Cd", "Te", "Te", "Te", "Te", "Te", "Cd", "Cd", "Cd", "Cd", "Cd", "Se", "Se", "Se", "Se", "Se", "Cd", "Cd", "Cd", "Cd", "Cd", "Te", "Te", "Te", "Te", "Te", "Cd", "Cd", "Cd", "Cd", "Cd", "Se", "Se", "Se", "Se", "Se", "Cd", "Cd", "Cd", "Cd", "Cd", "Te", "Te", "Te", "Te", "Te", "Cd", "Cd", "Cd", "Cd", "Cd", "Se", "Se", "Se", "Se", "Se", "Cd", "Cd", "Cd", "Cd", "Cd", "Te", "Te", "Te", "Te", "Te", "Cd", "Cd", "Cd", "Cd", "Cd", "Se", "Se", "Te", "Se", "Se", "Se", "Se", "Zr", "Zr", "Zr", "Zr", "Zr", "Zr", "Zr", "Zr", "Zr", "Zr", "Si", "Si", "Si", "Si", "Si", "Si", "Si", "Si", "Si", "Si", "Zr", "Zr", "Zr", "Zr", "Zr", "Zr", "Zr", "Zr", "Zr", "Zr", "Si", "Si", "Si", "Si", "Si", "Si", "Si", "Si", "Si", "Si", "Zr", "Zr", "Zr", "Zr", "Zr", "Zr", "Zr", "Zr", "Zr", "Zr"], "cartesian_positions_angstrom": [[-7.751, 9.24, -17.678], [-8.561, 12.869, -17.674], [-6.896, 5.613, -17.621], [-0.417, 3.015, -17.591], [-1.368, 6.553, -17.53], [-2.438, 4.493, -17.079], [3.102, 5.437, -17.027], [-3.417, 8.056, -17.028], [-8.753, 7.19, -17.003], [-9.56, 10.808, -16.981], [-6.041, 7.679, -16.218], [-6.84, 11.291, -16.225], [1.359, 1.412, -16.208], [0.495, 4.972, -16.01], [-5.237, 4.147, -15.97], [-9.079, 9.019, -15.081], [-3.926, 9.84, -15.082], [-2.854, 6.23, -15.057], [3.724, 3.708, -15.067], [-1.804, 2.824, -15.035], [-11.641, 8.614, -14.168], [-6.514, 9.466, -14.172], [-0.841, 4.998, -13.746], [-3.8, 4.04, -13.761], [-2.517, 8.316, -13.49], [-5.7, 6.41, -13.536], [2.356, 5.266, -13.485], [1.137, 2.654, -13.428], [-6.827, 11.304, -11.806], [-2.189, 6.596, -11.242], [-8.695, 6.813, -11.221], [-9.451, 11.206, -11.235], [-0.14, 2.291, -10.955], [-4.868, 6.668, -10.79], [0.415, 6.734, -10.682], [-8.968, 13.462, -9.441], [-9.046, 9.035, -9.382], [-4.586, 9.165, -9.368], [0.161, 4.397, -9.167], [-4.548, 4.376, -9.013], [-11.252, 8.962, -7.863], [-6.898, 4.504, -7.776], [-6.806, 9.038, -7.86], [2.411, 4.476, -7.743], [-2.19, 4.523, -7.747], [-6.75, 11.252, -6.324], [-2.25, 6.751, -6.324], [-6.75, 6.751, -6.324], [-11.251, 11.252, -6.324], [-2.25, 2.25, -6.324], [-9.0, 6.751, -4.631], [0.0, 6.751, -4.631], [-4.5, 6.751, -4.631], [-9.0, 11.252, -4.631], [0.0, 2.25, -4.631], [-9.0, 9.002, -2.94], [-4.5, 4.501, -2.94], [-4.5, 9.002, -2.94], [0.0, 0.0, -2.94], [0.0, 4.501, -2.94], [-11.251, 9.002, -1.47], [-6.75, 4.501, -1.47], [-6.75, 9.002, -1.47], [2.25, 4.501, -1.47], [-2.25, 4.501, -1.47], [-6.75, 11.252, 0.0], [-2.25, 6.751, 0.0], [-6.75, 6.751, 0.0], [-11.251, 11.252, 0.0], [-2.25, 2.25, 0.0], [-9.0, 6.751, 1.693], [0.0, 6.751, 1.693], [-4.5, 6.751, 1.693], [-9.0, 11.252, 1.693], [0.0, 2.25, 1.693], [-9.0, 9.002, 3.384], [-4.5, 4.501, 3.384], [-4.5, 9.002, 3.384], [0.0, 0.0, 3.384], [0.0, 4.501, 3.384], [-11.251, 9.002, 4.854], [-6.75, 4.501, 4.854], [-6.75, 9.002, 4.854], [2.25, 4.501, 4.854], [-2.25, 4.501, 4.854], [-6.75, 11.252, 6.324], [-2.25, 6.751, 6.324], [-6.75, 6.751, 6.324], [-11.251, 11.252, 6.324], [-2.25, 2.25, 6.324], [-9.024, 6.914, 8.02], [0.037, 6.827, 8.002], [-4.532, 6.501, 7.911], [-8.981, 10.865, 7.988], [0.004, 1.913, 8.093], [-4.408, 8.927, 9.09], [-0.104, 4.348, 9.286], [-4.479, 4.453, 9.885], [4.428, 2.81, 10.574], [-8.637, 8.457, 10.434], [-1.992, 5.283, 10.912], [-2.604, 9.047, 10.924], [-5.08, 6.83, 12.114], [-6.026, 10.372, 12.243], [-11.416, 9.457, 12.241], [1.29, 4.085, 12.202], [0.388, 7.635, 12.353], [-2.301, 7.232, 12.972], [-8.7, 9.96, 13.04], [3.966, 4.459, 13.085], [-7.826, 6.287, 12.985], [-1.478, 3.756, 13.068], [-10.913, 7.655, 14.239], [1.712, 2.264, 14.22], [0.826, 5.843, 14.269], [-5.528, 8.601, 14.277], [-4.589, 4.961, 14.287], [-9.0, 11.751, 15.029], [-0.897, 1.874, 14.964], [-8.133, 8.165, 14.97], [-2.713, 9.08, 14.984], [-1.805, 5.502, 15.032], [-10.018, 9.719, 15.703], [-3.704, 7.043, 15.699], [2.621, 4.328, 15.701], [-4.6, 10.63, 15.711], [-2.772, 3.431, 15.715], [-12.667, 9.31, 16.588], [-0.043, 3.912, 16.588], [-0.94, 7.525, 16.602], [-6.364, 6.612, 16.596], [-7.267, 10.191, 16.596], [-9.515, 7.946, 17.7], [-10.406, 11.558, 17.696], [2.211, 6.174, 17.696], [-3.189, 5.283, 17.705], [-4.102, 8.853, 17.709], [-7.792, 11.961, 18.59], [0.322, 2.087, 18.585], [-0.563, 5.692, 18.597], [-5.981, 4.774, 18.605], [-6.902, 8.347, 18.611], [-11.27, 9.511, 19.198], [1.349, 4.131, 19.196], [-4.04, 3.23, 19.218], [-4.954, 6.806, 19.234], [-5.872, 10.393, 19.214], [3.974, 4.537, 20.091], [-1.41, 3.669, 20.12], [-2.328, 7.246, 20.142], [-7.752, 6.292, 20.143], [-8.654, 9.905, 20.106], [-10.935, 7.666, 21.201], [1.735, 2.301, 21.195], [0.886, 5.891, 21.227], [-4.566, 4.954, 21.251], [-5.55, 8.541, 21.243]]}}], "notes_on_the_results": {"notes": ["in cell 1 the two interfaces together are rich in the semiconductor's anions, as the search could choose among a face's endings and add atoms; a real contact with fewer to draw on could have another barrier", "the search could add or remove atoms at the chemical potentials given, as if from a reservoir, and the interface energy includes what that gained; had the two crystals been their only source, with pure elements left over or the alloy's proportions shifted, the same cells would give 1.34 J/m², or less if those elements reacted in turn", "along (001) this ordered alloy is a stack of pure planes, and the search tried only three of each face's four endings, so which parent compound's layer meets the contact, and a surplus of up to a plane, may come from that limit or from only a slight preference"]}, "run_times": ["structure search with the learned potential PET-MAD, 2 runs (157 to 183 atoms): 984 to 1,170 s each on 16 vCPUs (AMD EPYC).", "r²SCAN relaxation in our DFT code (157 atoms): 401 s on 16 vCPUs (AMD EPYC).", "r²SCAN single point in our DFT code (157 atoms): 465 s on 60 vCPUs (Intel Xeon)."]}